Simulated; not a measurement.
{"formula": "AgAlTeSe", "space_group": "I2_12_12_1", "property": "relaxed structure and formation energy", "method": {"name": "r²SCAN+rVV10", "program": "dft", "known_error": "On compounds with a large volume per atom in our tests, it missed measured formation enthalpies by 0.06 eV per atom and volumes by 1.7% on average. Its competing phases and elements may have used any of our builds. Put on one zero, their energies agreed within 0.13 meV per atom in nine of ten, but about one magnetic run in fifty ended in another state."}, "notes": ["A learned potential took the relaxation's first steps, and DFT finished it. No distortion of lower symmetry was looked for, except any that an order of spins or orbitals brings, so the crystal may be unstable against one.", "The values with spin–orbit coupling rest on a further run, with no atom moved. All the others leave it out.", "The hull is built from a list of measured and predicted phases of these elements, in the same method. Most of those were relaxed by a learned potential and then loosely by DFT, which in a few left the potential's cell as it was.", "In our tests the cohesive energies of 22 transition metals missed by 0.4 eV per atom on average, and a compound carries its elements' errors in proportion.", "The formation energy is relative to fcc Ag, fcc Al, trigonal Te and trigonal Se.", "Our list of phases has no other structure of this formula, so none was compared.", "r²SCAN+rVV10 puts Cu's and Ag's filled d levels too high, so such a compound's gap is typically 0.6 to 1.1 eV too narrow, and can close.", "With spin–orbit coupling a gap in r²SCAN+rVV10 is usually too narrow, so it needn't be nearer the real one than the gap without."], "values": {"formation_energy_eV_per_atom": -0.541, "energy_above_hull_meV_per_atom": 27, "cohesive_energy_eV_per_atom": 3.57, "band_gap_eV": 1.59, "gap_is_direct": true, "least_direct_gap_eV": 1.59, "density_g_per_cm3": 5.22, "volume_Å3_per_atom": 27.16, "magnetic_order": "none", "formation_energy_with_spin_orbit_eV_per_atom": -0.534, "band_gap_with_spin_orbit_eV": 1.45, "least_direct_gap_with_spin_orbit_eV": 1.45, "dimensions_of_bonding": 3, "is_polar": false, "nearest_neighbours_Å": {"Al–Se": 2.41, "Al–Te": 2.6, "Ag–Se": 2.69}, "neighbours": {"Ag": "2 Se at 2.69 Å and 2 Te at 2.76 Å [AgSe₂Te₂ tetrahedron, angles 102 to 124°]", "Al": "2 Se at 2.41 Å and 2 Te at 2.60 Å [AlSe₂Te₂ tetrahedron]", "Te": "2 Al at 2.60 Å and 2 Ag at 2.76 Å", "Se": "2 Al at 2.41 Å (114° apart) and 2 Ag at 2.69 Å"}, "shortest_distances_of_other_pairs_Å": {"Ag–Ag": 3.95}, "lowest_mixture_of_other_formulas": [{"formula": "Al2Se3", "space_group": "Pnma", "share_of_atoms": 0.417, "formation_energy_eV_per_atom": -0.996, "structure_is_by_analogy": true}, {"formula": "AgAlTe2", "space_group": "I-42d", "share_of_atoms": 0.333, "formation_energy_eV_per_atom": -0.398, "structure_is_from": "the Materials Project"}, {"formula": "Ag2Te", "space_group": "P2_1/c", "share_of_atoms": 0.25, "formation_energy_eV_per_atom": -0.081, "structure_is_from": "the Materials Project"}], "energy_above_that_mixture_meV_per_atom": 27}, "structure": {"cell": {"a": 6.078, "b": 6.281, "c": 11.382}, "sites": [["Ag", "4c", 0, 0.25, 0.1107], ["Al", "4c", 0, 0.25, 0.6164], ["Te", "4a", 0.7328, 0, 0.25], ["Se", "4b", 0.25, 0.9593, 0]], "relaxed_in": "r²SCAN+rVV10", "before_relaxation": {"source": "a calculated one, made by putting other elements into a structure from the Materials Project or the Crystallography Open Database and relaxing it with the learned potential PET-OMat", "space_group": "I2_12_12_1", "cell": {"a": 6.153, "b": 6.343, "c": 11.62}, "sites": [["Ag", "4c", 0, 0.25, 0.1155], ["Al", "4c", 0, 0.25, 0.6151], ["Te", "4a", 0.7301, 0, 0.25], ["Se", "4b", 0.25, 0.9614, 0]]}}, "notes_on_the_results": {"notes": ["Through its 2 Te and 2 Se, Ag shares corners with 4 Ag (Ag–Se/Te–Ag 94 to 108°) and 8 Al. Through its 2 Te and 2 Se, Al shares corners with 8 Ag and 4 Al (Al–Se/Te–Al 114°).", "The Al₂Se₃ in the mixture lies 5 meV per atom below a measured form, which is in space group Cc (COD 2310488).", "No moments survive from a start with parallel spins.", "The band gap is direct, at Γ."]}, "run_times": {"relaxation_and_ground_state": ["The learned potential PET-MAD, first guess at the structure, which DFT may not use (8 atoms): 11 s on 4 vCPUs (AMD EPYC).", "r²SCAN+rVV10 single point, 3 runs (8 atoms): from 6 s (32 k-points) to 12 s (180 k-points) on 4 vCPUs (AMD EPYC), summing to 28 s.", "r²SCAN+rVV10 relaxation (8 atoms, 48 k-points, 6 steps): 12 s on 4 vCPUs (AMD EPYC).", "r²SCAN+rVV10 single point with band energies, 2 runs (8 atoms, 48 k-points): 5 s (bands at 4 k-points) and 16 s (bands at 76 k-points) on 4 vCPUs (AMD EPYC).", "r²SCAN+rVV10+SOC single point with band energies, 2 runs (8 atoms, 32 k-points): 8 s (bands at 9 k-points) and 12 s (with a search for the band edges over many further k-points) on 16 vCPUs (AMD EPYC).", "Together these used 10 vCPU-minutes."]}}